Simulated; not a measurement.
{"material": "amorphous SiO₂/largely crystalline HfO₂ with an oxide layer of 75% Al and 25% Ca", "family": "dipole layers between amorphous silica and largely crystalline hafnia", "design": {"dopant": "Ca", "codopant": "Al", "share": 75}, "added_cations_1e14_per_cm2": {"Al": 5.44, "Ca": 1.81}, "method": "Learned potentials made this structure. NEP89 quenched the two films, and PET-MAD relaxed them, and then, with every mass set to 25 u, melted the middle of the stack at 5000 K, held it at 3200 K for 4.5 ps, cooled it to 1400 K in 9 ps and then to 100 K, and relaxed it. r²SCAN at 500 eV (PAW, Γ point, dipole correction) then relaxed it for up to 12 steps, towards 0.12 eV/Å. Atoms tagged 0 stayed where the potentials put them, and those tagged 2 moved as one body. The undoped stacks' and crystalline oxides' values were calculated beforehand in the DFT code, with the same PAW files. A threshold shift is the vacuum step of a blank, which is the same stack with a layer of HfO₂, less this stack's.", "check_against_measurements": "This method missed its check: for six elements, differences between mean shifts were 0.32 V off, where 0.25 was allowed and predicting no change gives 0.44. That supports a large change's direction, and not its size. The other quantities are unchecked. Measured with Al alone, in other stacks: +40 mV for each 10¹⁴/cm² (Suarez-Segovia et al., IEEE Electron Device Letters), and +0.12 V for 0.56 nm of its oxide (Zheng et al., IEEE Transactions on Electron Devices, 2022). No measured shift was compared for Ca.", "limits": "There is no silicon channel, gate metal or fixed charge, and the layer was put at the interface by hand. The potentials have no explicit long-range electrostatics. PET-MAD's energies favour large dipoles more than r²SCAN's do, so it probably exaggerates differences between layers. The slab's free faces can set its gap. The melt's height is fixed by an assumed volume for each oxide, which the added thickness mostly repeats.", "note": "This is one small glass. Its step scatters from glass to glass by 0.6 to 1.2 V, depending on the layer, so only the mean of many is a prediction. A state's shares are as the DFT code divides it among the atoms, and another division would give other shares.", "zero_of_the_shifts": "The blank only adds HfO₂ to HfO₂, which should shift nothing, yet its vacuum step lies 0.26 ± 0.05 V from that of the stack with no layer, for an unknown cause. So the zero of these shifts is unsure by about that much, and those from the blank were mostly more negative than the measured ones. This layer's mean shift is negative from the blank and positive from the stack with no layer, so the calculation doesn't show which way it moves a threshold.", "threshold_shift_of_all_cells_V": {"mean": -0.211, "standard_error": 0.076, "cells": 126, "mean_from_the_stack_with_no_layer": 0.06}, "r2SCAN": {"vacuum_step_hafnia_less_silica_eV": -2.074, "slab_gap_eV": 3.717, "highest_filled_state_shares": {"O": 0.95, "Si": 0.0, "Hf": 0.01, "Al": 0.03, "Ca": 0.0}, "lowest_empty_state_shares": {"O": 0.39, "Si": 0.0, "Hf": 0.61, "Al": 0.0, "Ca": 0.0}, "threshold_shift_V": 0.168, "largest_force_left_eV_per_angstrom": 0.042, "dopants": {"Al": {"effective_coordination_number": 4.29, "oxygen_bond_angstrom": 1.81, "share_of_its_oxygens_on_Si": 0.5, "share_of_its_oxygens_on_Hf": 0.5}, "Ca": {"effective_coordination_number": 5.67, "oxygen_bond_angstrom": 2.365, "share_of_its_oxygens_on_Si": 0.23, "share_of_its_oxygens_on_Hf": 0.77}}, "Si_O_Si_bridges": 43, "oxygens_on_one_Si": 10, "O_O_bonds": 0}, "structure_from_the_learned_potentials": {"cell_angstrom": [10.5, 10.5, 29.0], "elements": "O O O O O Si O Si O O O O Si O Si O Si O Si O O O O Si O Si Si Si O Si O O O Si O Si Si O Si Si O O Si O O Si O Si O O O O O O O Si Si O O O O Si O O O O O O Si O O Si O Hf O O O O Hf Hf O O Hf O O Hf O O Hf O Hf O O O O O Hf O Hf O O O O O O O Hf O O O Hf Hf Hf O O Hf O Hf Hf O O O Hf Hf Hf O O O O O O Hf Hf Hf O O Hf O O O O O O Hf O O Al Al O O Ca O Al Al Ca O O Al O O O O Al", "tags": "0001011101010110011000000001011011100000001011011100110001011111101111011222212112112211212122221211222212212112211212122211112221121112111112121111111111111111111", "positions_angstrom": [[1.98, 3.914, 8.188], [7.871, 2.614, 8.306], [5.545, 5.747, 6.81], [2.946, 9.602, 10.718], [4.013, 0.08, 6.23], [0.803, 1.634, 12.162], [3.89, 4.994, 11.073], [0.683, 4.788, 11.911], [9.98, 6.447, 5.428], [10.018, 0.705, 12.459], [4.756, 4.007, 8.578], [5.196, 0.365, 12.202], [0.583, 4.335, 8.918], [6.033, 8.778, 10.791], [2.958, 7.963, 10.638], [0.914, 9.46, 9.168], [7.845, 2.907, 6.691], [0.484, 3.212, 12.318], [2.022, 0.037, 9.764], [8.814, 4.104, 6.17], [8.344, 1.584, 5.856], [6.611, 7.559, 8.487], [1.002, 4.284, 5.774], [5.262, 9.753, 6.846], [1.362, 9.98, 6.654], [8.335, 0.04, 6.378], [10.143, 5.045, 6.269], [9.01, 10.372, 11.472], [5.351, 8.254, 6.223], [7.947, 5.877, 14.579], [9.593, 8.911, 11.176], [2.798, 0.661, 8.482], [10.121, 5.961, 12.136], [6.162, 9.57, 12.207], [4.752, 2.547, 10.79], [9.176, 7.733, 6.067], [5.084, 4.227, 7.008], [10.095, 8.07, 7.363], [2.203, 3.553, 6.6], [0.196, 9.522, 7.719], [6.27, 3.27, 6.44], [4.989, 9.603, 8.433], [5.203, 1.981, 12.273], [9.394, 0.018, 7.633], [8.777, 0.906, 10.201], [4.944, 4.061, 10.226], [2.123, 1.965, 6.295], [3.456, 5.844, 12.372], [7.661, 10.171, 12.337], [6.352, 4.655, 10.848], [6.756, 10.362, 6.717], [8.835, 9.25, 5.449], [4.061, 7.511, 9.518], [3.602, 7.42, 12.039], [10.26, 2.956, 9.09], [2.582, 0.539, 6.882], [6.294, 7.138, 6.94], [1.488, 7.386, 10.594], [7.734, 7.048, 6.259], [4.068, 5.899, 13.907], [8.541, 3.439, 10.913], [7.381, 3.97, 11.944], [7.851, 4.906, 13.217], [2.005, 5.235, 12.808], [1.431, 1.218, 10.716], [10.331, 5.324, 7.871], [6.67, 2.643, 12.557], [1.034, 4.827, 10.348], [8.822, 2.443, 9.638], [4.231, 2.436, 13.441], [3.7, 4.014, 6.192], [5.458, 8.356, 9.355], [7.113, 2.438, 17.773], [1.788, 7.326, 22.044], [5.286, 0.643, 23.572], [0.038, 0.957, 21.745], [5.285, 3.45, 23.51], [3.942, 10.22, 17.968], [8.789, 2.076, 22.039], [5.377, 1.278, 17.746], [3.217, 7.758, 17.836], [1.786, 0.644, 23.567], [3.422, 3.597, 19.373], [5.934, 8.631, 13.488], [5.29, 8.704, 23.518], [5.289, 7.328, 22.048], [1.799, 1.129, 13.364], [1.494, 9.849, 19.12], [3.539, 9.992, 23.143], [1.494, 4.483, 18.604], [0.04, 9.994, 23.141], [8.708, 2.268, 19.953], [3.538, 0.958, 21.752], [8.788, 5.891, 23.569], [5.283, 5.89, 23.571], [7.042, 8.736, 21.567], [1.839, 9.641, 14.237], [0.038, 6.21, 21.75], [8.608, 0.93, 17.997], [5.185, 8.148, 16.243], [1.786, 5.89, 23.565], [3.538, 6.211, 21.749], [1.784, 3.451, 23.504], [7.037, 6.211, 21.756], [2.376, 3.484, 15.178], [3.531, 3.48, 21.554], [0.035, 4.74, 23.134], [10.356, 1.981, 17.907], [0.038, 8.731, 21.564], [9.028, 4.623, 19.043], [0.045, 3.266, 19.386], [3.534, 4.74, 23.136], [5.287, 2.076, 22.042], [9.076, 9.832, 19.185], [6.643, 0.07, 18.809], [7.039, 9.994, 23.148], [5.317, 2.64, 19.843], [1.787, 2.075, 22.036], [7.216, 8.772, 19.412], [1.791, 8.702, 23.513], [8.787, 3.452, 23.508], [0.033, 3.482, 21.551], [1.973, 6.199, 17.678], [5.103, 6.64, 17.739], [0.041, 8.459, 19.413], [5.287, 7.889, 19.616], [7.036, 3.485, 21.557], [7.038, 0.961, 21.758], [8.79, 8.703, 23.521], [1.355, 6.178, 15.612], [3.741, 2.487, 17.77], [7.036, 4.741, 23.14], [7.15, 3.607, 19.401], [3.258, 8.92, 19.408], [8.747, 7.407, 19.944], [8.793, 0.644, 23.569], [8.556, 6.085, 17.759], [1.829, 2.314, 19.936], [6.612, 5.302, 18.391], [7.305, 7.704, 17.687], [3.526, 8.731, 14.631], [3.547, 8.734, 21.562], [1.797, 7.406, 19.928], [8.789, 7.33, 22.049], [0.74, 8.958, 15.653], [8.601, 0.024, 16.386], [0.258, 7.416, 14.857], [2.781, 5.145, 15.05], [9.03, 7.15, 14.568], [10.474, 7.028, 17.885], [1.909, 1.045, 17.617], [0.867, 8.114, 13.269], [4.206, 9.713, 16.096], [0.139, 7.612, 11.697], [7.343, 9.042, 15.46], [8.445, 5.189, 16.004], [2.875, 0.535, 15.557], [4.997, 7.467, 14.503], [3.898, 5.465, 18.986], [3.688, 5.661, 16.513], [6.498, 6.502, 14.868], [5.572, 0.356, 16.033], [2.941, 2.033, 14.497]]}, "structure_after_r2SCAN": {"cell_angstrom": [10.5, 10.5, 29.0], "elements": "O O O O O Si O Si O O O O Si O Si O Si O Si O O O O Si O Si Si Si O Si O O O Si O Si Si O Si Si O O Si O O Si O Si O O O O O O O Si Si O O O O Si O O O O O O Si O O Si O Hf O O O O Hf Hf O O Hf O O Hf O O Hf O Hf O O O O O Hf O Hf O O O O O O O Hf O O O Hf Hf Hf O O Hf O Hf Hf O O O Hf Hf Hf O O O O O O Hf Hf Hf O O Hf O O O O O O Hf O O Al Al O O Ca O Al Al Ca O O Al O O O O Al", "tags": "0001011101010110011000000001011011100000001011011100110001011111101111011222212112112211212122221211222212212112211212122211112221121112111112121111111111111111111", "positions_angstrom": [[1.98, 3.914, 8.188], [7.871, 2.614, 8.306], [5.545, 5.747, 6.81], [2.898, 9.565, 10.71], [4.013, 0.08, 6.23], [0.753, 1.584, 12.111], [3.794, 4.907, 10.952], [0.619, 4.719, 11.894], [9.98, 6.447, 5.428], [10.009, 0.597, 12.396], [4.756, 4.007, 8.578], [5.164, 0.282, 12.177], [0.583, 4.335, 8.918], [5.999, 8.714, 10.747], [2.883, 7.928, 10.536], [0.914, 9.46, 9.168], [7.845, 2.907, 6.691], [0.398, 3.152, 12.298], [2.013, 0.038, 9.751], [8.814, 4.104, 6.17], [8.344, 1.584, 5.856], [6.611, 7.559, 8.487], [1.002, 4.284, 5.774], [5.262, 9.753, 6.846], [1.362, 9.98, 6.654], [8.335, 0.04, 6.378], [10.143, 5.045, 6.269], [8.969, 10.31, 11.405], [5.351, 8.254, 6.223], [7.907, 5.756, 14.5], [9.51, 8.846, 11.054], [2.798, 0.661, 8.482], [10.071, 5.906, 12.082], [6.139, 9.496, 12.149], [4.731, 2.463, 10.753], [9.176, 7.733, 6.067], [5.084, 4.227, 7.008], [10.095, 8.07, 7.363], [2.203, 3.553, 6.6], [0.196, 9.522, 7.719], [6.27, 3.27, 6.44], [4.989, 9.603, 8.433], [5.196, 1.899, 12.231], [9.394, 0.018, 7.633], [8.752, 0.888, 10.172], [4.905, 3.982, 10.199], [2.123, 1.965, 6.295], [3.403, 5.773, 12.233], [7.632, 10.107, 12.292], [6.281, 4.592, 10.853], [6.756, 10.362, 6.717], [8.835, 9.25, 5.449], [4.005, 7.502, 9.426], [3.514, 7.346, 11.921], [10.26, 2.956, 9.09], [2.582, 0.539, 6.882], [6.294, 7.138, 6.94], [1.416, 7.342, 10.472], [7.734, 7.048, 6.259], [4.087, 5.776, 13.715], [8.519, 3.422, 10.87], [7.343, 3.89, 11.892], [7.822, 4.831, 13.133], [1.972, 5.158, 12.775], [1.399, 1.229, 10.662], [10.331, 5.324, 7.871], [6.675, 2.536, 12.486], [1.038, 4.787, 10.355], [8.825, 2.424, 9.613], [4.238, 2.381, 13.399], [3.7, 4.014, 6.192], [5.42, 8.325, 9.316], [7.088, 2.314, 17.406], [1.75, 7.136, 21.678], [5.247, 0.453, 23.206], [-0.001, 0.766, 21.379], [5.246, 3.26, 23.144], [3.943, 10.108, 17.723], [8.75, 1.886, 21.673], [5.353, 1.171, 17.406], [3.194, 7.632, 17.497], [1.747, 0.453, 23.201], [3.374, 3.444, 19.019], [5.923, 8.471, 13.361], [5.251, 8.513, 23.152], [5.25, 7.137, 21.682], [1.785, 1.062, 13.255], [1.484, 9.69, 18.843], [3.5, 9.802, 22.777], [1.457, 4.33, 18.322], [0.001, 9.804, 22.775], [8.67, 2.077, 19.594], [3.499, 0.768, 21.386], [8.75, 5.701, 23.203], [5.245, 5.7, 23.205], [7.003, 8.545, 21.2], [1.804, 9.552, 14.065], [-0.001, 6.02, 21.383], [8.577, 0.795, 17.604], [5.162, 8.061, 16.033], [1.748, 5.7, 23.199], [3.499, 6.02, 21.383], [1.746, 3.26, 23.138], [6.999, 6.021, 21.39], [2.256, 3.378, 15.005], [3.493, 3.29, 21.188], [-0.003, 4.549, 22.768], [10.329, 1.831, 17.553], [-0.001, 8.54, 21.197], [8.991, 4.468, 18.804], [0.007, 3.098, 19.036], [3.495, 4.55, 22.769], [5.248, 1.886, 21.676], [9.048, 9.67, 18.777], [6.635, -0.067, 18.435], [7.001, 9.803, 22.781], [5.279, 2.455, 19.484], [1.748, 1.885, 21.67], [7.178, 8.648, 19.061], [1.752, 8.511, 23.147], [8.748, 3.262, 23.142], [-0.006, 3.291, 21.185], [1.962, 6.062, 17.423], [5.095, 6.463, 17.401], [0.019, 8.332, 19.064], [5.263, 7.724, 19.28], [6.997, 3.294, 21.19], [6.999, 0.771, 21.392], [8.751, 8.512, 23.155], [1.31, 6.09, 15.381], [3.704, 2.364, 17.413], [6.997, 4.551, 22.774], [7.122, 3.439, 19.056], [3.252, 8.753, 19.071], [8.713, 7.246, 19.588], [8.754, 0.454, 23.203], [8.549, 5.974, 17.564], [1.794, 2.124, 19.571], [6.586, 5.158, 18.115], [7.297, 7.572, 17.375], [3.472, 8.592, 14.427], [3.508, 8.544, 21.196], [1.76, 7.217, 19.564], [8.75, 7.139, 21.683], [0.735, 8.888, 15.518], [8.612, -0.074, 15.985], [0.195, 7.356, 14.737], [2.682, 5.023, 14.774], [8.951, 7.07, 14.496], [10.448, 6.895, 17.573], [1.866, 0.882, 17.378], [0.77, 8.057, 13.135], [4.177, 9.585, 15.851], [0.061, 7.55, 11.57], [7.328, 8.893, 15.23], [8.47, 5.01, 15.848], [2.868, 0.407, 15.372], [4.957, 7.324, 14.343], [3.844, 5.322, 18.661], [3.654, 5.525, 16.215], [6.431, 6.319, 14.839], [5.539, 0.229, 15.721], [2.909, 1.944, 14.385]]}, "run_times": ["melt and quench of 2 cells with the learned potential PET-MAD, 64 runs (163 atoms): 1,989 to 5,285 s each on 4 vCPUs (AMD EPYC, Intel Xeon).", "r²SCAN relaxation, 127 runs (163 atoms): 100 to 832 s each on 16 vCPUs (AMD EPYC, Intel Xeon).", "HSE06 single point, 4 runs (163 atoms): 403 to 799 s each on 16 vCPUs (AMD EPYC, Intel Xeon)."]}